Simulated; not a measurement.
{"formula": "KCo(HCO2)3", "space_group": "C2/c", "property": "lattice thermal conductivity", "of": {"temperature_K": 600}, "method": {"name": "the phonons' Boltzmann equation with three-phonon, four-phonon and isotope scattering but none by spins, and wave-like tunnelling between branches, on forces from r²SCAN+U", "program": "The DFT code, phono3py 4.13 and FourPhonon 1.3, with our own scripts for the force constants", "known_error": "In our tests near 300 K, some in PBEsol, crystals that were too anharmonic for this method or had imaginary modes came out at 0.3 to 4 times the measured value."}, "notes": ["The forces are those of the ferromagnetic state that was calculated, at 0 K. Heat that the spins carry is left out, and so is their scattering of phonons. That scattering would lower the lattice's part, above all where the spins are disordered. In our test at 300 K, MnF₂, MnO and MnTe, and NiO and Fe₂O₃ with a U, came out at 0.7 to 1.4 times their measured conductivities, but Cr₂O₃ at 3.4 times.", "An element's sites are numbered in the order in which the structure lists them.", "Wavevectors q are in the reciprocal axes of the conventional cell.", "The remaining notes are on the crystal's structure and ground state.", "In our tests on oxides, the gap in r²SCAN with a U missed measured ones by 0.5 eV on average, and was about as often too wide as too narrow.", "r²SCAN+U can choose the wrong magnetic order, or give one to a crystal that really has none."], "caution": "Some of these results are doubtful; see the notes after them.", "structure": {"cell": {"a": 10.752, "b": 8.982, "c": 6.819, "beta": 94.53}, "sites": [["K", "4e", 0, 0.1019, 0.25], ["Co", "4c", 0.25, 0.25, 0], ["H", "4e", 0, 0.6206, 0.25], ["H", "8f", 0.1179, 0.4492, 0.4789], ["C", "4e", 0, 0.7434, 0.25], ["C", "8f", 0.1794, 0.4442, 0.3567], ["O", "8f", 0.07, 0.1912, 0.8785], ["O", "8f", 0.1653, 0.3336, 0.2451], ["O", "8f", 0.2452, 0.9503, 0.6585]], "relaxed_in": "r²SCAN+U (U = 2.3 eV on Co)", "starting_structure": "a measured one from the Crystallography Open Database"}, "values": {"conductivity_W_per_m_K": null}, "ground_state": {"method": "r²SCAN+U", "program": "dft", "energy_above_hull_meV_per_atom": 117, "magnetic_order": "ferromagnetic", "kind_of_order_is_decided_in_this_method": false}, "notes_on_the_results": {"notes": ["The conductivity isn't settled, since the calculation gives its phonons a mean width of 80.6% of their frequencies, counting none as over 100%, which is too wide for the method, whose limit is 8%. That width may be the method's error, since the crystal has stiff bonds, with phonons up to 2962 cm⁻¹, and where such bonds swing, as in a molecular ion, this method can overstate four-phonon scattering. Without four-phonon scattering, whose calculated rates are unsure once they are so high, the mean width would be 7.6%. The fitted force constants give no imaginary phonon.", "The solution itself came to 1.61 W/(m K), as a mean over directions. That and the figures below may be far off, and count as no values. In our tests, crystals that were too anharmonic mostly came out at 0.4 to 0.9 times their measured conductivities, but CuI at 4 times. The force constants were fitted to the forces in 70 randomly displaced supercells, with Born charges found by perturbation theory with PBEsol+U, on the crystal as relaxed in that, with a U of 3.32 eV on Co.", "By direction, the solution came to 1.37 W/(m K) along a, 1.95 along b and 1.55 along c, and its principal values are 1.13, 1.74 and 1.95. The lowest lies 34° from the normal to b and c.", "The heat capacity is 2.63 MJ/(m³ K). In displacements as large as classical thermal motion's, the cubic forces are 22% of the harmonic ones. The strongest bonds set that figure, which says little of a loosely held atom. Over all the modes, most of which carry little heat, the phonons' widths are on average 80.6% of their frequencies, and would be 7.6% without four-phonon scattering. Four-phonon collisions make 82% of the scattering of those that carry the heat.", "Half of the heat is carried by phonons below 33 cm⁻¹, and nine tenths below 115, in a spectrum that reaches 2962 and whose widest gap runs from 1692 to 2946. Half is carried by free paths of over 1.1 nm, in modes that hold 0.21% of the heat capacity. Half is carried by phonons that are faster than 2.6 km/s, and half by those that live longer than 0.39 ps. These medians follow whichever modes still carry the heat, so more scattering can raise them.", "By frequency, in steps of 50 cm⁻¹ from zero, the shares of the heat are 73, 16, 2, 1, 1, 1 and 2%, with 5% above 350. By branch, counted from the lowest at each wavevector, the first 6 carry 21, 38, 24, 2, 1 and 1%, and the other 78 together 13%.", "These are the 8 modes with the largest shares of the heat on this mesh of 210 wavevectors, each with its number of equivalent wavevectors, its frequency, speed and lifetime, and their joint share: branch 3 at q = (0, 0, 1/7), ×2, 31 cm⁻¹, 5.2 km/s, 1.3 ps, 12.8%; branch 2 at q = (0, 0, 1/7), ×2, 21 cm⁻¹, 2.9 km/s, 2.2 ps, 7.2%; branch 2 at q = (1/3, 0, 0), ×2, 29 cm⁻¹, 2.6 km/s, 1.5 ps, 6.5%; branch 2 at q = (0, 1/5, 0), ×2, 22 cm⁻¹, 2.9 km/s, 1.8 ps, 6.1%; branch 1 at q = (0, 0, 1/7), ×2, 17 cm⁻¹, 2.8 km/s, 1.5 ps, 4.4%; branch 3 at q = (0, 1/5, 1/7), ×4, 49 cm⁻¹, 4.1 km/s, 0.28 ps, 3.4%; branch 2 at q = (0, 1/5, 1/7), ×4, 27 cm⁻¹, 2.9 km/s, 0.52 ps, 3.1%; branch 2 at q = (1/3, 1/5, 0), ×4, 35 cm⁻¹, 2.5 km/s, 0.52 ps, 3.1%. The modes nearest Γ also stand for the longer waves that the mesh misses, so their shares, and those of the lowest frequencies, depend on the mesh. The four-phonon rates are sampled at random, so the lifetime and share of a mode that is scattered mostly that way can be far off.", "It would be 27% higher without four-phonon scattering, the same with one isotope of each element, and the same by relaxation times. Tunnelling between modes gives 97% of it, or 1.6 W/(m K), which is left out of the shares of the heat above. In grains of 100 nm, whose walls scatter every phonon, it is 1.61 W/(m K), or 100% as much. That includes 1.6 W/(m K) of tunnelling, which was calculated again with the walls' scattering added to the modes' widths. Of the heat in those grains, tunnelling aside, half is carried below 35 cm⁻¹ and nine tenths below 123, and the lowest three branches carry 83%. With tunnelling, the conductivity within such a grain is 1.37 W/(m K) along a, 1.95 along b and 1.54 along c. Tunnelling isn't calculated again for the mean values without four-phonon scattering and with one isotope of each element, but is held at 1.6 W/(m K).", "By the fitted force constants, the lowest optical mode at Γ is 58 cm⁻¹, with 69% of its kinetic energy on O (27% on O2 and 24% on O3) and 24% on C (18% on C2); and the lowest mode of the waves that double the cell, at q = (1/2, 1/2, 1/2), is 52 cm⁻¹, with 42% of its kinetic energy on O (15% on O3 and 14% on O1), 33% on Co and 15% on K. A mode can be low because its atoms are heavy, so these shares needn't show which atom is held most loosely.", "At 600 K its phonons are strongly damped. Heat then also shifts their frequencies, which is left out, and can change the value by a third or more. The widths and the four-phonon share may be too high, and the conductivity too low, since the crystal has stiff bonds, with phonons up to 2962 cm⁻¹, and where such bonds swing, as in a molecular ion, this method can overstate four-phonon scattering. Hydrogen's zero-point motion is large, and its effect on the force constants is left out. In our test, r²SCAN gave LiH 1.5 times its measured conductivity, and NaH 3 times a pressed pellet's.", "A separate calculation of its harmonic spectrum, by frozen waves, found no imaginary mode at its own wavevectors.", "The remaining notes are on the crystal's structure and ground state.", "The lowest calculated mixture of competing phases rests on the fitted energy of Co, with which that metal's compounds are usually off by 0.1 eV for each of its atoms, and seldom by over 0.3. Alloys and other metal-rich compounds of Co are left out in r²SCAN+U, and one of them might lower the mixture.", "The magnetic order is undecided, since the lowest states are too close to rank with confidence.", "The gap depends on the order: in r²SCAN+U and on the same k-points, another state, with opposed spins and no net moment, has a gap that is 0.14 eV wider."]}, "run_times": {"this_property": ["Drawing of randomly displaced supercells: 3 s on 4 vCPUs (AMD EPYC).", "r²SCAN+U single point, 74 runs (spin-polarised): from 13 s (84 atoms, 4 k-points) to 3.9 min (140 atoms, 2×2×2 k-mesh) on 16 vCPUs, summing to 65 min.", "PBEsol+U single point, 2 runs (28 atoms, 30 k-points, spin-polarised): 20 to 26 s each on 4 vCPUs (Intel Xeon).", "PBEsol+U single point (28 atoms, 147 k-points, spin-polarised): 15 s on 16 vCPUs (AMD EPYC).", "PBEsol+U search for the lowest filling of the orbitals (28 atoms, 8 k-points, spin-polarised, light settings): 35 s on 4 vCPUs (Intel Xeon).", "PBEsol+U relaxation (28 atoms, 30 k-points, spin-polarised, 8 steps): 52 s on 16 vCPUs (Intel Xeon).", "PBEsol+U single point with band energies, 2 runs (28 atoms, 147 k-points, spin-polarised): 10 s (bands at 14 k-points) and 32 s (bands at 78 k-points) on 16 vCPUs.", "PBEsol+U DFPT permittivity and Born charges with their ground state (28 atoms, 30 k-points, further k-points of its own for the field's response, spin-polarised): 3.0 min on 16 vCPUs (Intel Xeon).", "phono3py and FourPhonon, phonon Boltzmann transport with three-phonon scattering and randomly sampled four-phonon processes, after a fit of force constants to given forces (28 atoms, 210 three-phonon q-points): 6.5 min on 16 vCPUs (AMD EPYC).", "Together these used 21 vCPU-hours."]}}